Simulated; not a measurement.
{"formula": "BiGeF5", "space_group": "P1", "property": "Seebeck coefficient against doping and temperature", "of": {"carriers": "holes"}, "method": {"name": "Boltzmann equation at a constant relaxation time, on HSE06's bands with spin–orbit coupling, as our own script fitted them to its levels and r²SCAN's", "program": "The DFT code and BoltzTraP2 26.3.1", "known_error": "In our only tests with gaps over 1 eV in r²SCAN, on three oxides and TiCoSb, whose gaps reach 2.2 eV, it fell short of all 14 measured coefficients, typically by a third."}, "notes": ["BoltzTraP2 interpolated the bands from 380 k-points that symmetry leaves distinct, and misses further points near the edges by about 1 meV.", "Each mass is that of one parabolic band with as many holes and the same conductivity or Seebeck coefficient.", "The values without an axis are for grains of all orientations side by side. In so low a symmetry the axes are the conductivity's principal ones, which are found anew at each doping and temperature.", "While one sign of carrier conducts, the coefficient depends on how the relaxation time changes with energy, and not on its length. The second set of values has scattering in proportion to the density of states, which in doped crystals missed measurements by more, nearly always falling short, and sometimes had the wrong sign.", "Doping only moves the Fermi level in the static crystal's bands, which is crude at 10²¹ per cm³. Phonon drag and polarons are left out, and whether the crystal can be so doped or so heated isn't calculated.", "The remaining notes are on the crystal's structure and ground state.", "Without spin–orbit coupling, the gap in r²SCAN of a compound of Pb, Bi or Po can be far wider than the real one, as it is in PbTe and Bi₂Te₃.", "With spin–orbit coupling a gap in r²SCAN is usually too narrow, so it needn't be nearer the real one than the gap without."], "caution": "Some of these results are doubtful; see the notes after them.", "values": {"net_doping_per_cm3": [1e+18, 1e+19, 1e+20, 1e+21], "seebeck_coefficient_microvolt_per_K": {"300 K": [674, 476, 282, 119], "600 K": [761, 563, 365, 173], "900 K": [798, 600, 401, 204]}, "seebeck_coefficient_with_scattering_by_density_of_states_microvolt_per_K": {"300 K": [596, 398, 206, 45], "600 K": [704, 506, 310, 132], "900 K": [770, 571, 374, 188]}, "seebeck_coefficient_by_axis_microvolt_per_K": {"best conducting": {"300 K": [676, 478, 284, 121], "600 K": [763, 565, 368, 176], "900 K": [795, 597, 399, 200]}, "second": {"300 K": [672, 474, 280, 113], "600 K": [749, 551, 353, 158], "900 K": [786, 587, 389, 192]}, "third": {"300 K": [671, 474, 282, 132], "600 K": [781, 583, 386, 199], "900 K": [834, 636, 438, 244]}}, "conductivity_over_relaxation_time_1e18_per_ohm_m_s": {"300 K": [0.007, 0.07, 0.68, 5.4], "600 K": [0.0045, 0.044, 0.44, 3.8], "900 K": [0.0033, 0.033, 0.33, 3.0]}, "conductivity_over_relaxation_time_by_axis_1e18_per_ohm_m_s": {"best conducting": {"300 K": [0.012, 0.12, 1.1, 8.9], "600 K": [0.0074, 0.074, 0.73, 6.4], "900 K": [0.0055, 0.055, 0.55, 5.0]}, "second": {"300 K": [0.0071, 0.071, 0.69, 5.4], "600 K": [0.0043, 0.043, 0.42, 3.5], "900 K": [0.003, 0.03, 0.29, 2.6]}, "third": {"300 K": [0.0024, 0.024, 0.24, 1.8], "600 K": [0.0017, 0.017, 0.16, 1.5], "900 K": [0.0014, 0.014, 0.14, 1.3]}}, "fermi_level_below_the_valence_band_top_eV": {"300 K": [-0.14, -0.08, -0.02, 0.06], "600 K": [-0.35, -0.23, -0.11, 0.02], "900 K": [-0.58, -0.4, -0.22, -0.03]}, "conductivity_mass_in_electron_masses": {"300 K": [4.0, 4.0, 4.1, 5.2], "600 K": [6.3, 6.3, 6.4, 7.4], "900 K": [8.6, 8.6, 8.7, 9.5]}, "seebeck_mass_in_electron_masses": {"300 K": [4.0, 4.0, 4.1, 4.5], "600 K": [4.0, 4.0, 4.0, 3.8], "900 K": [3.5, 3.5, 3.5, 3.3]}, "highest_power_factor_over_relaxation_time_1e10_W_per_m_K2_s": {"300 K": 8.1, "600 K": 11, "900 K": 12}, "doping_at_that_power_factor_per_cm3": {"300 K": 6e+20, "600 K": 9e+20, "900 K": 1e+21}, "seebeck_coefficient_at_that_power_factor_microvolt_per_K": {"300 K": 152, "600 K": 186, "900 K": 204}, "gap_of_these_bands_eV": 4.19}, "structure": {"cell": {"a": 4.938, "b": 6.8, "c": 7.163, "alpha": 97.31, "beta": 107.9, "gamma": 93.8}, "sites": [["Bi", "1a", 0, 0, 0], ["Bi", "1a", 0.4874, 0.4942, 0.0231], ["Ge", "1a", 0.1819, 0.736, 0.4634], ["Ge", "1a", 0.7424, 0.2378, 0.561], ["F", "1a", 0.0941, 0.2777, 0.7887], ["F", "1a", 0.1046, 0.9684, 0.3376], ["F", "1a", 0.0682, 0.8384, 0.6738], ["F", "1a", 0.1177, 0.6597, 0.0518], ["F", "1a", 0.3078, 0.3032, 0.1862], ["F", "1a", 0.5937, 0.4268, 0.6988], ["F", "1a", 0.6308, 0.0429, 0.6954], ["F", "1a", 0.6102, 0.8367, 0.9966], ["F", "1a", 0.7506, 0.2293, 0.0717], ["F", "1a", 0.7841, 0.6256, 0.3326]], "relaxed_in": "r²SCAN", "starting_structure": "a calculated one from the Alexandria database"}, "ground_state": {"method": "r²SCAN", "program": "dft", "energy_above_hull_meV_per_atom": 47, "magnetic_order": "none"}, "notes_on_the_results": {"notes": ["The bands are r²SCAN's, corrected by a fit to HSE06's own levels at 40 k-points. Near the edges the fit misses a point that is left out of it by about 2 meV, on average.", "The bands have a gap of 4.19 eV, against a gap of 3.51 eV in r²SCAN with spin–orbit coupling.", "Within 0.3 eV of their top, the valence bands have maxima at the zone-boundary point k = (0, 0, 0.5) (one valley) and at a point near k = (0.3, −0.38, 0.03) (2 valleys, 0.25 eV lower). Here k is in the reciprocal axes of the conventional cell. Valleys with a barrier of under 15 meV between them count as one.", "The highest power factor is sought among the dopings of 10¹⁷ to 10²¹ per cm³ that give the coefficient the carriers' own sign, and leave the Fermi level within 0.5 eV of the gap. At 900 K it is still rising at one of those limits.", "The remaining notes are on the crystal's structure and ground state.", "The crystal's relaxation moved far from the starting structure."]}, "run_times": {"this_property": ["r²SCAN+SOC single point with band energies, 7 runs (14 atoms, 45 k-points): from 12 s (bands at 10 k-points) to 1.9 min (bands at 103 k-points) on 16 vCPUs, summing to 6.7 min.", "Gaussian-process model of a hybrid's correction to the bands, 3 runs: 2 s each on 4 vCPUs (Intel Xeon), summing to 6 s.", "HSE06+SOC single point with band energies, 2 runs (14 atoms, 16 k-points, light settings): 1.8 min (bands at 12 k-points) and 6.9 min (bands at 18 k-points) on 16 vCPUs.", "BoltzTraP2, band interpolation and Boltzmann transport (14 atoms, 8 bands, 380 irreducible k-points): 7 s on 4 vCPUs (Intel Xeon).", "BoltzTraP2, band interpolation and search for valleys (14 atoms, 8 bands, 380 irreducible k-points): 5 s on 4 vCPUs (Intel Xeon).", "Together these used 4.1 vCPU-hours."]}}